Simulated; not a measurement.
{"formula": "C15H14FeO4", "space_group": "Cc", "property": "Bader charges", "method": {"name": "r²SCAN+rVV10, with Bader's analysis of the density", "program": "our DFT code", "known_error": "In our tests on over 100 crystals, our DFT code's and VASP's mean charges of an element differed by 0.01 e in the median, and by about 0.3 e at most, in perchlorates, where our DFT code's match a calculation with all the electrons."}, "notes": ["Sites are numbered by element in the order of the structure's list, and are given only where an element's atoms differ by 0.05 e or more.", "A Bader charge is not an oxidation state: in a salt it's usually smaller, and in an alloy it also counts how the atoms share the space.", "Our own script averages the atoms' charges, and gives any maximum of the density on a bond between two like atoms of a non-metal or metalloid to those atoms.", "The remaining notes are on the crystal's structure and ground state.", "In a crystal of molecules, the gap in r²SCAN+rVV10 was typically 35 to 45% narrower than by G₀W₀ in our tests."], "structure": {"cell": {"a": 6.989, "b": 19.58, "c": 9.064, "beta": 102.9}, "sites": [["Fe", "4a", -0.0021, 0.1362, -0.0019], ["H", "4a", 0.0184, 0.1496, 0.6912], ["H", "4a", 0.0555, 0.2626, 0.8618], ["H", "4a", 0.103, 0.3405, 0.346], ["H", "4a", 0.1817, 0.3401, 0.0617], ["H", "4a", 0.1853, 0.4219, 0.1465], ["H", "4a", 0.2161, 0.0471, 0.8604], ["H", "4a", 0.2375, 0.4706, 0.3801], ["H", "4a", 0.2834, 0.4111, 0.9845], ["H", "4a", 0.2473, 0.2727, 0.6019], ["H", "4a", 0.2736, 0.231, 0.1394], ["H", "4a", 0.3032, 0.0823, 0.6131], ["H", "4a", 0.3088, 0.1659, 0.5336], ["H", "4a", 0.4702, 0.4821, 0.6598], ["H", "4a", 0.4569, 0.0337, 0.4178], ["C", "4a", 0.0215, 0.1495, 0.3285], ["C", "4a", 0.1022, 0.1536, 0.8064], ["C", "4a", 0.122, 0.2137, 0.8971], ["C", "4a", 0.1669, 0.3948, 0.0391], ["C", "4a", 0.2058, 0.0996, 0.8945], ["C", "4a", 0.1959, 0.3624, 0.4461], ["C", "4a", 0.2373, 0.1975, 0.0424], ["C", "4a", 0.2668, 0.4309, 0.465], ["C", "4a", 0.2724, 0.3259, 0.5816], ["C", "4a", 0.2918, 0.1268, 0.0412], ["C", "4a", 0.3016, 0.1112, 0.5105], ["C", "4a", 0.3907, 0.0861, 0.1711], ["C", "4a", 0.3888, 0.4373, 0.6125], ["C", "4a", 0.3917, 0.372, 0.6862], ["C", "4a", 0.4687, 0.0882, 0.4412], ["O", "4a", 0.04, 0.2078, 0.3745], ["O", "4a", 0.1215, 0.0956, 0.4032], ["O", "4a", 0.4216, 0.0252, 0.1675], ["O", "4a", 0.4404, 0.1244, 0.2979]], "relaxed_in": "r²SCAN+rVV10", "starting_structure": "a measured one from the Crystallography Open Database"}, "values": {"mean_charges_e": {"Fe": 0.84, "H": 0.08, "C": 0.19, "O": -1.19}, "charges_of_unlike_sites_e": {"H1": 0.08, "H2": 0.11, "H3": 0.1, "H4": 0.01, "H5": 0.04, "H6": 0.1, "H7": 0.09, "H8": 0.03, "H9": 0.11, "H10": 0.09, "H11": 0.09, "H12": 0.07, "H13": 0.09, "H14": 0.09, "C1": 1.62, "C2": -0.14, "C3": -0.12, "C4": -0.02, "C5": -0.14, "C6": -0.13, "C7": -0.13, "C8": -0.13, "C9": -0.12, "C10": -0.11, "C11": 0.43, "C12": 1.63, "C13": -0.14, "C14": -0.13, "C15": 0.45, "O1": -1.23, "O2": -1.15, "O3": -1.24, "O4": -1.15}, "mean_basin_volumes_Å3": {"Fe": 10.3, "H": 6.4, "C": 9.1, "O": 15.9}}, "ground_state": {"method": "r²SCAN+rVV10", "program": "our DFT code", "energy_above_hull_meV_per_atom": 222, "magnetic_order": "none"}, "notes_on_the_results": {"notes": ["The remaining notes are on the crystal's structure and ground state.", "Its volume ends 7% smaller than in the measured structure from which it began. The calculation leaves out thermal and zero-point expansion."]}, "run_times": {"this_property": ["Our DFT code, r²SCAN+rVV10 single point with Bader charges (68 atoms, 60 k-points): 36 s on 16 vCPUs (AMD EPYC)."]}}